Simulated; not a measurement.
{"material": "amorphous SiO₂/largely crystalline HfO₂ with an oxide layer of 75% Mg and 25% Ba", "family": "dipole layers between amorphous silica and largely crystalline hafnia", "design": {"dopant": "Mg", "codopant": "Ba", "share": 25}, "added_cations_1e14_per_cm2": {"Ba": 1.81, "Mg": 5.44}, "method": "Learned potentials made this structure. NEP89 quenched the two films, and PET-MAD relaxed them, and then, with every mass set to 25 u, melted the middle of the stack at 5000 K, held it at 3200 K for 4.5 ps, cooled it to 1400 K in 9 ps and then to 100 K, and relaxed it. r²SCAN at 500 eV (PAW, Γ point, dipole correction) then relaxed it for up to 12 steps, towards 0.12 eV/Å. Atoms tagged 0 stayed where the potentials put them, and those tagged 2 moved as one body. The undoped stacks' and crystalline oxides' values were calculated beforehand in the DFT code, with the same PAW files. A threshold shift is the vacuum step of a blank, which is the same stack with a layer of HfO₂, less this stack's.", "check_against_measurements": "This method missed its check: for six elements, differences between mean shifts were 0.32 V off, where 0.25 was allowed and predicting no change gives 0.44. That supports a large change's direction, and not its size. The other quantities are unchecked. No measured shift was compared for Ba.", "limits": "There is no silicon channel, gate metal or fixed charge, and the layer was put at the interface by hand. The potentials have no explicit long-range electrostatics. PET-MAD's energies favour large dipoles more than r²SCAN's do, so it probably exaggerates differences between layers. The slab's free faces can set its gap. The melt's height is fixed by an assumed volume for each oxide, which the added thickness mostly repeats.", "note": "This is one small glass. Its step scatters from glass to glass by 0.6 to 1.2 V, depending on the layer, so only the mean of many is a prediction. A state's shares are as the DFT code divides it among the atoms, and another division would give other shares.", "zero_of_the_shifts": "The blank only adds HfO₂ to HfO₂, which should shift nothing, yet its vacuum step lies 0.26 ± 0.05 V from that of the stack with no layer, for an unknown cause. So the zero of these shifts is unsure by about that much, and those from the blank were mostly more negative than the measured ones.", "threshold_shift_of_all_cells_V": {"mean": -0.705, "standard_error": 0.079, "cells": 128, "mean_from_the_stack_with_no_layer": -0.441}, "r2SCAN": {"vacuum_step_hafnia_less_silica_eV": -0.496, "slab_gap_eV": 3.953, "highest_filled_state_shares": {"O": 0.96, "Si": 0.0, "Hf": 0.04, "Mg": 0.0, "Ba": 0.0}, "lowest_empty_state_shares": {"O": 0.62, "Si": 0.13, "Hf": 0.1, "Mg": 0.11, "Ba": 0.04}, "threshold_shift_V": -1.024, "largest_force_left_eV_per_angstrom": 0.094, "dopants": {"Ba": {"effective_coordination_number": 6.79, "oxygen_bond_angstrom": 2.869, "share_of_its_oxygens_on_Si": 0.53, "share_of_its_oxygens_on_Hf": 0.6}, "Mg": {"effective_coordination_number": 3.92, "oxygen_bond_angstrom": 1.999, "share_of_its_oxygens_on_Si": 0.52, "share_of_its_oxygens_on_Hf": 0.61}}, "Si_O_Si_bridges": 41, "oxygens_on_one_Si": 14, "O_O_bonds": 0}, "structure_from_the_learned_potentials": {"cell_angstrom": [10.5, 10.5, 29.0], "elements": "O Si O Si O O O Si O O Si Si O O Si Si O Si O Si O O O O O O Si O O Si Si O Si O O O O O O O O O Si O Si Si Si Si O O O O O O O O Si Si O O O O Si Si O O Si O O O O Si O O Hf O Hf O O O O O O O Hf Hf O Hf O O O O O O O O O O O Hf O Hf O O O Hf Hf O Hf O Hf O O O O Hf O O O O O Hf Hf Hf O Hf O Hf O O O O O Hf Hf O Hf Hf Hf O Hf O Hf O Mg O O O O Mg Mg O O O Mg Ba Mg O Mg Ba", "tags": "1001101011100111000101100011100111001000000110010111100010001011001111101211211111111112221221112222222121112221222121212221111122212112222111221111111111111111", "positions_angstrom": [[4.063, 0.903, 14.662], [8.084, 5.656, 6.858], [2.458, 1.23, 8.054], [8.717, 7.917, 11.903], [4.247, 6.363, 10.189], [4.621, 7.228, 5.763], [2.385, 2.98, 10.198], [8.967, 0.831, 7.442], [5.389, 6.353, 12.516], [5.932, 8.171, 10.635], [3.23, 3.543, 11.472], [7.81, 8.662, 7.059], [7.625, 8.585, 8.692], [8.948, 4.056, 13.262], [4.41, 5.522, 11.512], [6.666, 9.298, 9.793], [8.011, 5.58, 8.486], [2.859, 3.557, 6.025], [8.404, 7.239, 6.531], [7.577, 3.262, 13.612], [5.014, 1.647, 7.5], [0.232, 1.73, 13.18], [9.367, 9.035, 10.905], [6.356, 9.006, 6.427], [0.539, 3.223, 8.222], [4.599, 8.04, 8.226], [3.845, 1.193, 13.126], [7.238, 10.433, 10.897], [4.559, 8.786, 12.883], [5.016, 5.669, 6.177], [3.93, 6.607, 8.652], [7.268, 8.298, 12.74], [1.273, 7.37, 9.58], [7.639, 2.129, 12.324], [9.648, 1.973, 6.493], [4.716, 5.544, 7.755], [0.474, 0.508, 11.001], [10.43, 6.488, 9.21], [6.643, 5.344, 6.093], [5.637, 10.237, 9.016], [2.336, 6.854, 8.41], [2.965, 3.714, 7.636], [6.07, 1.26, 8.647], [5.305, 1.024, 12.392], [5.735, 7.958, 12.22], [10.417, 3.417, 6.703], [4.815, 8.59, 6.697], [1.003, 0.467, 12.545], [9.85, 0.458, 8.736], [2.684, 0.328, 12.327], [1.967, 8.586, 15.921], [2.91, 5.058, 12.072], [1.834, 7.436, 11.077], [3.967, 4.629, 5.43], [7.546, 1.38, 8.0], [0.984, 8.976, 9.302], [3.529, 7.998, 16.141], [3.644, 0.997, 6.912], [3.87, 9.921, 6.482], [9.304, 4.615, 6.473], [3.216, 2.66, 12.811], [1.226, 3.705, 5.721], [9.111, 5.648, 9.761], [6.546, 1.329, 11.391], [8.76, 9.914, 6.654], [3.258, 1.998, 5.665], [10.367, 9.946, 9.92], [4.036, 6.759, 15.285], [6.094, 2.086, 10.04], [7.913, 2.426, 15.038], [8.467, 6.59, 11.015], [2.073, 2.758, 8.588], [1.456, 1.892, 15.74], [3.278, 9.007, 21.748], [7.678, 3.967, 16.637], [0.92, 6.449, 17.902], [1.526, 7.892, 22.034], [1.492, 2.138, 19.812], [1.868, 7.812, 19.887], [3.723, 2.092, 17.637], [4.775, 3.978, 11.098], [8.189, 5.276, 18.205], [5.251, 5.272, 19.459], [3.075, 4.802, 18.242], [3.256, 1.165, 19.376], [3.389, 6.38, 19.418], [2.369, 10.304, 18.15], [10.276, 10.479, 23.137], [8.525, 4.077, 23.563], [5.024, 4.076, 23.57], [3.488, 7.684, 17.789], [8.528, 1.271, 23.512], [1.528, 9.331, 23.561], [8.501, 2.039, 19.923], [6.694, 2.694, 17.94], [5.65, 4.53, 16.532], [10.275, 9.007, 21.747], [8.525, 9.329, 23.563], [5.025, 6.52, 23.513], [3.277, 5.227, 23.139], [10.273, 1.23, 21.552], [3.278, 10.476, 23.139], [1.523, 6.521, 23.506], [8.359, 7.777, 19.916], [1.522, 1.272, 23.509], [0.064, 8.552, 14.881], [10.059, 1.742, 15.563], [7.039, 10.26, 18.135], [6.776, 10.477, 23.139], [3.278, 3.757, 21.748], [8.524, 2.641, 22.037], [9.651, 1.593, 17.466], [6.772, 3.758, 21.749], [3.278, 1.23, 21.557], [5.026, 9.328, 23.566], [1.183, 8.555, 18.189], [6.77, 6.481, 21.557], [0.166, 6.444, 15.171], [6.773, 9.008, 21.747], [9.773, 8.211, 16.901], [10.276, 6.479, 21.553], [8.524, 7.892, 22.036], [6.774, 5.226, 23.141], [9.77, 6.096, 16.983], [5.044, 7.723, 19.869], [6.664, 1.312, 19.392], [4.935, 10.495, 19.522], [5.313, 8.983, 18.267], [1.529, 4.079, 23.562], [3.277, 6.48, 21.555], [5.029, 1.271, 23.515], [6.754, 7.69, 17.817], [8.527, 6.518, 23.507], [4.815, 3.759, 18.175], [10.244, 1.244, 19.315], [10.277, 3.755, 21.748], [5.026, 7.89, 22.038], [1.528, 2.641, 22.035], [10.277, 5.227, 23.136], [9.797, 4.08, 16.316], [6.976, 6.452, 19.392], [4.957, 2.496, 19.903], [5.025, 2.64, 22.039], [6.774, 1.232, 21.555], [2.66, 8.698, 12.257], [0.97, 9.498, 13.285], [7.814, 5.712, 15.481], [6.223, 4.032, 13.78], [9.582, 10.298, 15.133], [5.772, 5.636, 14.884], [9.182, 5.783, 14.045], [4.577, 9.283, 16.312], [10.261, 9.783, 18.988], [9.449, 4.233, 10.393], [9.689, 2.973, 11.786], [6.537, 10.362, 14.875], [2.957, 0.79, 16.314], [9.56, 7.607, 13.257], [8.516, 8.936, 18.321], [2.11, 4.49, 15.82]]}, "structure_after_r2SCAN": {"cell_angstrom": [10.5, 10.5, 29.0], "elements": "O Si O Si O O O Si O O Si Si O O Si Si O Si O Si O O O O O O Si O O Si Si O Si O O O O O O O O O Si O Si Si Si Si O O O O O O O O Si Si O O O O Si Si O O Si O O O O Si O O Hf O Hf O O O O O O O Hf Hf O Hf O O O O O O O O O O O Hf O Hf O O O Hf Hf O Hf O Hf O O O O Hf O O O O O Hf Hf Hf O Hf O Hf O O O O O Hf Hf O Hf Hf Hf O Hf O Hf O Mg O O O O Mg Mg O O O Mg Ba Mg O Mg Ba", "tags": "1001101011100111000101100011100111001000000110010111100010001011001111101211211111111112221221112222222121112221222121212221111122212112222111221111111111111111", "positions_angstrom": [[4.245, 0.648, 14.529], [8.084, 5.656, 6.858], [2.458, 1.23, 8.054], [8.752, 7.855, 11.847], [4.223, 6.341, 10.188], [4.621, 7.228, 5.763], [2.362, 2.946, 10.209], [8.967, 0.831, 7.442], [5.567, 6.202, 12.387], [5.932, 8.122, 10.596], [3.306, 3.455, 11.449], [7.81, 8.662, 7.059], [7.625, 8.585, 8.692], [9.147, 3.849, 13.048], [4.49, 5.429, 11.45], [6.647, 9.26, 9.764], [8.011, 5.58, 8.486], [2.859, 3.557, 6.025], [8.404, 7.239, 6.531], [7.793, 3.053, 13.404], [5.014, 1.647, 7.5], [0.405, 1.616, 13.14], [9.416, 8.989, 10.89], [6.356, 9.006, 6.427], [0.539, 3.223, 8.222], [4.599, 8.04, 8.226], [3.994, 1.021, 13.026], [7.333, 10.341, 10.798], [4.582, 8.585, 12.853], [5.016, 5.669, 6.177], [3.93, 6.607, 8.652], [7.318, 8.236, 12.68], [1.264, 7.36, 9.566], [7.866, 1.94, 12.132], [9.648, 1.973, 6.493], [4.716, 5.544, 7.755], [0.505, 0.503, 10.963], [10.43, 6.488, 9.21], [6.643, 5.344, 6.093], [5.637, 10.237, 9.016], [2.336, 6.854, 8.41], [2.965, 3.714, 7.636], [6.07, 1.26, 8.647], [5.445, 0.878, 12.295], [5.796, 7.837, 12.175], [10.417, 3.417, 6.703], [4.815, 8.59, 6.697], [1.138, 0.351, 12.475], [9.85, 0.458, 8.736], [2.806, 0.225, 12.186], [2.207, 8.184, 15.645], [3.032, 4.952, 12.122], [1.834, 7.354, 11.048], [3.967, 4.629, 5.43], [7.546, 1.38, 8.0], [0.984, 8.976, 9.302], [3.751, 7.576, 15.871], [3.644, 0.997, 6.912], [3.87, 9.921, 6.482], [9.304, 4.615, 6.473], [3.387, 2.523, 12.759], [1.226, 3.705, 5.721], [9.132, 5.606, 9.732], [6.668, 1.226, 11.313], [8.76, 9.914, 6.654], [3.258, 1.998, 5.665], [10.366, 9.935, 9.909], [4.243, 6.318, 15.031], [6.151, 2.06, 10.035], [8.105, 2.148, 14.785], [8.469, 6.526, 10.976], [2.073, 2.758, 8.588], [1.688, 1.475, 15.555], [3.552, 8.394, 21.469], [7.888, 3.546, 16.429], [1.194, 5.971, 17.528], [1.8, 7.28, 21.755], [1.783, 1.597, 19.56], [2.113, 7.228, 19.609], [3.985, 1.545, 17.402], [4.793, 3.911, 10.93], [8.471, 4.781, 17.958], [5.51, 4.711, 19.18], [3.336, 4.296, 17.92], [3.534, 0.608, 19.125], [3.653, 5.843, 19.13], [2.619, 9.767, 17.912], [10.55, 9.867, 22.858], [8.799, 3.464, 23.284], [5.298, 3.464, 23.291], [3.732, 7.191, 17.506], [8.802, 0.658, 23.233], [1.802, 8.718, 23.281], [8.755, 1.493, 19.658], [6.944, 2.164, 17.63], [5.89, 4.063, 16.287], [10.549, 8.394, 21.468], [8.799, 8.716, 23.284], [5.3, 5.907, 23.234], [3.551, 4.614, 22.86], [10.547, 0.617, 21.273], [3.552, 9.863, 22.86], [1.797, 5.908, 23.226], [8.63, 7.219, 19.632], [1.796, 0.66, 23.23], [0.232, 8.273, 14.717], [10.295, 1.471, 15.386], [7.284, 9.756, 17.813], [7.05, 9.865, 22.86], [3.552, 3.144, 21.469], [8.798, 2.029, 21.758], [9.899, 1.195, 17.274], [7.046, 3.145, 21.47], [3.552, 0.617, 21.278], [5.3, 8.715, 23.287], [1.431, 8.036, 17.948], [7.045, 5.868, 21.278], [0.345, 6.105, 14.869], [7.048, 8.396, 21.468], [10.017, 7.782, 16.677], [10.55, 5.866, 21.273], [8.799, 7.28, 21.757], [7.048, 4.613, 22.862], [10.005, 5.653, 16.674], [5.307, 7.159, 19.578], [6.931, 0.785, 19.104], [5.218, 9.941, 19.248], [5.561, 8.444, 17.987], [1.803, 3.466, 23.283], [3.551, 5.867, 21.276], [5.303, 0.658, 23.236], [7.009, 7.164, 17.544], [8.801, 5.905, 23.228], [5.045, 3.223, 17.899], [10.523, 0.731, 19.076], [10.551, 3.142, 21.468], [5.3, 7.277, 21.759], [1.802, 2.028, 21.756], [10.551, 4.614, 22.857], [10.049, 3.636, 16.01], [7.22, 5.923, 19.124], [5.233, 1.944, 19.623], [5.299, 2.027, 21.76], [7.048, 0.619, 21.276], [2.746, 8.577, 12.187], [1.106, 9.364, 13.158], [8.042, 5.328, 15.272], [6.408, 3.781, 13.505], [9.725, 9.995, 14.985], [6.0, 5.28, 14.734], [9.324, 5.582, 13.769], [4.824, 8.827, 16.053], [10.513, 9.282, 18.746], [9.499, 4.176, 10.291], [9.851, 2.785, 11.568], [6.813, 10.201, 14.878], [3.137, 0.325, 16.111], [9.619, 7.48, 13.155], [8.76, 8.443, 18.086], [2.363, 4.134, 15.444]]}, "run_times": ["melt and quench of 2 cells with the learned potential PET-MAD, 64 runs (160 atoms): 1,922 to 4,741 s each on 4 vCPUs (AMD EPYC, Intel Xeon).", "r²SCAN relaxation, 128 runs (160 atoms): 96 to 1,049 s each on 16 vCPUs (AMD EPYC, Intel Xeon).", "HSE06 single point, 4 runs (160 atoms): 416 to 700 s each on 16 vCPUs (AMD EPYC, Intel Xeon)."]}